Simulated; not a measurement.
{"material": "amorphous SiO₂/largely crystalline HfO₂ with an oxide layer of 75% Y and 25% Ti", "family": "dipole layers between amorphous silica and largely crystalline hafnia", "design": {"dopant": "Ti", "codopant": "Y", "share": 75}, "added_cations_1e14_per_cm2": {"Ti": 1.81, "Y": 5.44}, "method": "Learned potentials made this structure. NEP89 quenched the two films, and PET-MAD relaxed them, and then, with every mass set to 25 u, melted the middle of the stack at 5000 K, held it at 3200 K for 4.5 ps, cooled it to 1400 K in 9 ps and then to 100 K, and relaxed it. r²SCAN at 500 eV (PAW, Γ point, dipole correction) then relaxed it for up to 12 steps, towards 0.12 eV/Å. Atoms tagged 0 stayed where the potentials put them, and those tagged 2 moved as one body. The undoped stacks' and crystalline oxides' values were calculated beforehand in the DFT code, with the same PAW files. A threshold shift is the vacuum step of a blank, which is the same stack with a layer of HfO₂, less this stack's.", "check_against_measurements": "This method missed its check: for six elements, differences between mean shifts were 0.32 V off, where 0.25 was allowed and predicting no change gives 0.44. That supports a large change's direction, and not its size. The other quantities are unchecked. Measured with Ti alone, in other stacks: about +0.25 V for 1 nm of its oxide (Maeng et al., Applied Physics Letters 96, 082905, 2010). Measured with Y alone, in other stacks: −0.14 V for 0.1 nm of its oxide, and −0.22 V for 0.7 nm (Zheng et al., IEEE Transactions on Electron Devices, 2022).", "limits": "There is no silicon channel, gate metal or fixed charge, and the layer was put at the interface by hand. The potentials have no explicit long-range electrostatics. PET-MAD's energies favour large dipoles more than r²SCAN's do, so it probably exaggerates differences between layers. The slab's free faces can set its gap. The melt's height is fixed by an assumed volume for each oxide, which the added thickness mostly repeats.", "note": "This is one small glass. Its step scatters from glass to glass by 0.6 to 1.2 V, depending on the layer, so only the mean of many is a prediction. A state's shares are as the DFT code divides it among the atoms, and another division would give other shares.", "zero_of_the_shifts": "The blank only adds HfO₂ to HfO₂, which should shift nothing, yet its vacuum step lies 0.26 ± 0.05 V from that of the stack with no layer, for an unknown cause. So the zero of these shifts is unsure by about that much, and those from the blank were mostly more negative than the measured ones. This layer's mean shift is negative from the blank and positive from the stack with no layer, so the calculation doesn't show which way it moves a threshold.", "threshold_shift_of_all_cells_V": {"mean": -0.217, "standard_error": 0.07, "cells": 128, "mean_from_the_stack_with_no_layer": 0.047}, "r2SCAN": {"vacuum_step_hafnia_less_silica_eV": -0.661, "slab_gap_eV": 2.529, "highest_filled_state_shares": {"O": 0.95, "Si": 0.0, "Hf": 0.05, "Y": 0.0, "Ti": 0.0}, "lowest_empty_state_shares": {"O": 0.2, "Si": 0.02, "Hf": 0.0, "Y": 0.0, "Ti": 0.77}, "threshold_shift_V": -1.029, "largest_force_left_eV_per_angstrom": 0.068, "dopants": {"Ti": {"effective_coordination_number": 4.07, "oxygen_bond_angstrom": 1.847, "share_of_its_oxygens_on_Si": 0.67, "share_of_its_oxygens_on_Hf": 0.33}, "Y": {"effective_coordination_number": 4.76, "oxygen_bond_angstrom": 2.227, "share_of_its_oxygens_on_Si": 0.38, "share_of_its_oxygens_on_Hf": 0.62}}, "Si_O_Si_bridges": 43, "oxygens_on_one_Si": 11, "O_O_bonds": 0}, "structure_from_the_learned_potentials": {"cell_angstrom": [10.5, 10.5, 29.0], "elements": "O O O O O O O O O Si O O Si Si O Si Si Si O O O O O O O Si O O O O O Si O O O O O O O O O O Si Si Si O Si O O O Si O O O Si Si O O Si Si Si O Si O Si Si O O Si O Si Si O Hf O O O O O O O Hf Hf O O O Hf Hf O Hf O O O Hf Hf O Hf O O O Hf O O O O O O Hf O O O O Hf O O Hf O Hf Hf O O O O Hf O Hf O O O O O Hf O Hf Hf O Hf Hf O Hf O Hf O O O Y O O Y O Ti O O O O O O Y Y O O Y O Y Ti", "tags": "100100010010101110101101110110001101111000110010000000101110111110110000222121121221112121122211111112121211212221111122122112111222221221222122111111111111111111111", "positions_angstrom": [[0.735, 1.319, 10.174], [7.977, 2.748, 6.922], [0.426, 9.484, 7.505], [7.063, 8.794, 10.211], [2.584, 2.646, 5.795], [4.185, 0.449, 6.256], [9.515, 9.741, 5.318], [1.646, 5.79, 9.977], [2.039, 4.202, 7.821], [7.746, 1.691, 8.118], [9.88, 10.21, 11.94], [6.371, 1.012, 7.661], [2.138, 0.882, 9.509], [0.568, 9.525, 5.878], [8.277, 4.146, 15.202], [5.238, 4.837, 9.715], [1.387, 6.285, 11.493], [9.56, 9.828, 8.292], [5.588, 0.421, 10.013], [1.297, 8.131, 5.381], [8.502, 6.179, 10.174], [4.423, 8.779, 10.774], [8.597, 4.931, 5.681], [8.698, 8.126, 12.092], [7.516, 2.132, 9.688], [2.735, 4.265, 13.468], [0.085, 3.268, 6.293], [7.807, 5.746, 12.676], [5.586, 5.365, 11.245], [8.351, 9.051, 7.537], [9.152, 0.88, 8.123], [5.559, 10.349, 6.914], [3.554, 3.234, 12.538], [10.352, 6.087, 11.999], [2.138, 6.81, 7.557], [2.185, 9.755, 9.704], [9.513, 9.318, 9.794], [5.718, 2.119, 11.806], [2.334, 5.492, 12.521], [9.245, 4.48, 8.265], [2.243, 1.184, 7.947], [7.773, 6.522, 7.632], [8.814, 6.54, 11.701], [6.17, 5.517, 12.793], [9.147, 3.828, 6.757], [1.614, 5.299, 5.498], [4.237, 2.527, 11.255], [8.038, 7.598, 5.295], [1.598, 0.23, 5.545], [6.657, 4.666, 8.892], [1.607, 3.85, 6.303], [4.051, 5.562, 8.815], [10.165, 6.702, 6.661], [6.602, 9.758, 5.774], [6.681, 1.276, 10.803], [1.216, 6.734, 6.222], [1.531, 3.475, 14.18], [6.138, 5.397, 16.141], [5.606, 9.332, 9.75], [2.69, 1.112, 6.378], [6.667, 3.962, 15.334], [1.772, 7.846, 11.751], [8.46, 9.446, 11.061], [3.256, 1.38, 10.62], [0.415, 0.956, 11.743], [8.066, 5.465, 8.812], [4.494, 3.422, 9.948], [7.63, 0.284, 11.634], [8.619, 6.443, 6.259], [5.19, 9.317, 8.146], [2.451, 5.576, 8.569], [8.099, 9.102, 5.925], [5.627, 3.835, 21.887], [4.157, 7.336, 23.275], [2.861, 2.089, 23.65], [4.244, 5.653, 19.801], [5.304, 9.086, 23.7], [6.978, 5.6, 20.074], [1.551, 7.462, 18.038], [8.156, 3.837, 21.697], [6.27, 2.508, 16.024], [6.743, 5.586, 22.178], [1.493, 2.089, 22.175], [0.537, 5.206, 16.119], [10.021, 3.735, 18.188], [9.482, 0.429, 17.589], [1.494, 9.088, 22.172], [0.447, 5.617, 18.331], [0.055, 2.086, 23.701], [3.072, 0.27, 19.559], [6.578, 8.706, 15.962], [2.862, 9.09, 23.647], [2.86, 5.592, 23.648], [4.157, 0.336, 23.277], [8.484, 3.78, 19.621], [4.257, 2.042, 19.748], [3.22, 3.866, 19.584], [4.6, 3.837, 18.025], [9.556, 7.053, 17.668], [10.408, 2.274, 12.45], [5.266, 9.117, 17.528], [2.907, 7.338, 21.69], [1.616, 0.109, 18.046], [5.302, 5.585, 23.7], [1.178, 9.427, 15.679], [8.111, 5.588, 23.654], [6.796, 0.24, 17.961], [5.747, 2.17, 18.262], [0.377, 3.838, 21.888], [6.952, 2.008, 19.968], [0.378, 7.338, 21.887], [0.055, 9.087, 23.7], [9.408, 7.337, 23.28], [9.529, 9.053, 19.278], [1.718, 2.127, 19.849], [5.754, 5.53, 18.41], [5.48, 6.757, 13.542], [0.131, 8.922, 17.443], [4.156, 3.835, 23.278], [8.157, 0.337, 21.696], [1.897, 9.088, 20.146], [8.113, 2.089, 23.655], [8.158, 7.336, 21.696], [0.347, 1.873, 18.314], [1.707, 5.623, 20.016], [6.744, 2.088, 22.18], [6.99, 7.232, 18.073], [7.101, 9.056, 20.105], [3.979, 9.066, 15.972], [2.907, 0.338, 21.691], [5.629, 0.338, 21.888], [9.41, 0.336, 23.279], [0.378, 0.337, 21.884], [1.492, 5.589, 22.174], [3.005, 7.406, 19.512], [5.304, 2.086, 23.705], [6.745, 9.087, 22.177], [8.226, 0.195, 19.529], [5.631, 7.336, 21.887], [9.407, 3.837, 23.282], [8.113, 9.09, 23.653], [8.334, 7.368, 19.588], [2.904, 3.838, 21.693], [0.054, 5.588, 23.702], [9.222, 8.756, 15.766], [2.688, 0.334, 16.117], [4.268, 9.083, 19.348], [6.045, 4.212, 13.796], [9.921, 2.856, 14.428], [3.317, 4.916, 14.899], [1.86, 4.109, 16.074], [4.445, 7.086, 17.664], [7.117, 3.858, 18.196], [4.275, 0.592, 17.658], [9.492, 5.625, 19.785], [2.135, 4.329, 17.903], [9.446, 1.88, 19.786], [10.337, 9.479, 13.971], [4.429, 6.884, 15.379], [1.21, 2.303, 16.38], [1.737, 0.094, 12.465], [7.96, 6.953, 16.129], [9.343, 0.792, 14.628], [7.87, 0.094, 16.008], [2.744, 9.309, 11.308]]}, "structure_after_r2SCAN": {"cell_angstrom": [10.5, 10.5, 29.0], "elements": "O O O O O O O O O Si O O Si Si O Si Si Si O O O O O O O Si O O O O O Si O O O O O O O O O O Si Si Si O Si O O O Si O O O Si Si O O Si Si Si O Si O Si Si O O Si O Si Si O Hf O O O O O O O Hf Hf O O O Hf Hf O Hf O O O Hf Hf O Hf O O O Hf O O O O O O Hf O O O O Hf O O Hf O Hf Hf O O O O Hf O Hf O O O O O Hf O Hf Hf O Hf Hf O Hf O Hf O O O Y O O Y O Ti O O O O O O Y Y O O Y O Y Ti", "tags": "100100010010101110101101110110001101111000110010000000101110111110110000222121121221112121122211111112121211212221111122122112111222221221222122111111111111111111111", "positions_angstrom": [[0.741, 1.259, 10.157], [7.977, 2.748, 6.922], [0.426, 9.484, 7.505], [7.063, 8.724, 10.208], [2.584, 2.646, 5.795], [4.185, 0.449, 6.256], [9.515, 9.741, 5.318], [1.65, 5.787, 9.977], [2.039, 4.202, 7.821], [7.746, 1.691, 8.118], [9.938, 10.045, 11.855], [6.371, 1.012, 7.661], [2.122, 0.79, 9.48], [0.568, 9.525, 5.878], [8.271, 3.892, 15.066], [5.222, 4.756, 9.654], [1.379, 6.227, 11.507], [9.56, 9.828, 8.292], [5.665, 0.375, 9.99], [1.297, 8.131, 5.381], [8.506, 6.17, 10.163], [4.425, 8.756, 10.749], [8.597, 4.931, 5.681], [8.65, 8.053, 12.096], [7.541, 2.141, 9.679], [2.694, 4.033, 13.325], [0.085, 3.268, 6.293], [7.806, 5.623, 12.641], [5.561, 5.205, 11.187], [8.351, 9.051, 7.537], [9.152, 0.88, 8.123], [5.559, 10.349, 6.914], [3.547, 3.166, 12.293], [10.336, 6.077, 11.997], [2.138, 6.81, 7.557], [2.13, 9.656, 9.668], [9.501, 9.222, 9.748], [5.733, 2.057, 11.738], [2.245, 5.358, 12.534], [9.245, 4.48, 8.265], [2.243, 1.184, 7.947], [7.773, 6.522, 7.632], [8.789, 6.47, 11.698], [6.176, 5.298, 12.709], [9.147, 3.828, 6.757], [1.614, 5.299, 5.498], [4.282, 2.413, 11.088], [8.038, 7.598, 5.295], [1.598, 0.23, 5.545], [6.657, 4.666, 8.892], [1.607, 3.85, 6.303], [4.051, 5.562, 8.815], [10.165, 6.702, 6.661], [6.602, 9.758, 5.774], [6.746, 1.24, 10.78], [1.216, 6.734, 6.222], [1.578, 3.085, 13.964], [6.084, 4.971, 15.964], [5.623, 9.293, 9.742], [2.69, 1.112, 6.378], [6.665, 3.601, 15.144], [1.785, 7.778, 11.815], [8.478, 9.366, 11.032], [3.307, 1.232, 10.52], [0.397, 0.852, 11.716], [8.066, 5.465, 8.812], [4.54, 3.292, 9.764], [7.702, 0.239, 11.579], [8.619, 6.443, 6.259], [5.19, 9.317, 8.146], [2.451, 5.576, 8.569], [8.099, 9.102, 5.925], [5.662, 3.323, 21.617], [4.193, 6.823, 23.004], [2.897, 1.576, 23.379], [4.274, 5.151, 19.569], [5.339, 8.573, 23.43], [7.024, 5.082, 19.818], [1.592, 6.942, 17.76], [8.192, 3.324, 21.427], [6.29, 2.118, 15.735], [6.779, 5.073, 21.908], [1.528, 1.576, 21.904], [0.561, 4.679, 15.885], [10.01, 3.22, 17.912], [9.499, -0.062, 17.361], [1.53, 8.575, 21.902], [0.462, 5.106, 18.087], [0.09, 1.573, 23.431], [3.088, -0.209, 19.312], [6.588, 8.219, 15.785], [2.898, 8.578, 23.377], [2.896, 5.079, 23.378], [4.192, -0.177, 23.007], [8.498, 3.277, 19.357], [4.306, 1.561, 19.519], [3.256, 3.371, 19.347], [4.608, 3.357, 17.77], [9.601, 6.549, 17.393], [10.263, 2.123, 12.39], [5.304, 8.709, 17.333], [2.942, 6.825, 21.42], [1.632, -0.374, 17.789], [5.337, 5.072, 23.43], [1.231, 8.942, 15.444], [8.147, 5.076, 23.384], [6.817, -0.219, 17.696], [5.76, 1.703, 18.019], [0.412, 3.326, 21.618], [6.996, 1.51, 19.697], [0.413, 6.825, 21.617], [0.091, 8.575, 23.43], [9.443, 6.824, 23.01], [9.563, 8.547, 19.008], [1.753, 1.618, 19.595], [5.775, 5.053, 18.182], [5.466, 6.509, 13.454], [0.176, 8.407, 17.202], [4.191, 3.322, 23.008], [8.193, -0.175, 21.425], [1.917, 8.585, 19.859], [8.149, 1.576, 23.385], [8.194, 6.824, 21.426], [0.365, 1.372, 18.076], [1.742, 5.128, 19.745], [6.78, 1.575, 21.91], [7.054, 6.69, 17.822], [7.134, 8.556, 19.813], [3.998, 8.648, 15.791], [2.942, -0.175, 21.421], [5.664, -0.175, 21.618], [9.445, -0.177, 23.008], [0.414, -0.175, 21.614], [1.528, 5.076, 21.904], [3.047, 6.919, 19.25], [5.339, 1.574, 23.434], [6.78, 8.574, 21.907], [8.261, -0.299, 19.268], [5.666, 6.824, 21.617], [9.442, 3.324, 23.011], [8.148, 8.577, 23.383], [8.374, 6.862, 19.322], [2.94, 3.325, 21.423], [0.09, 5.075, 23.432], [9.254, 8.275, 15.506], [2.702, -0.105, 15.877], [4.3, 8.636, 19.133], [6.089, 3.936, 13.608], [9.937, 2.515, 14.444], [3.323, 4.558, 14.763], [1.924, 3.623, 15.875], [4.475, 6.66, 17.506], [7.13, 3.367, 17.938], [4.29, 0.156, 17.418], [9.53, 5.116, 19.525], [2.119, 3.767, 17.693], [9.492, 1.379, 19.552], [10.389, 9.08, 13.782], [4.398, 6.523, 15.259], [1.214, 1.815, 16.109], [1.767, 0.036, 12.394], [7.985, 6.446, 15.856], [9.409, 0.4, 14.492], [7.908, -0.416, 15.765], [2.736, 9.249, 11.268]]}, "run_times": ["melt and quench of 2 cells with the learned potential PET-MAD, 64 runs (165 atoms): 2,120 to 9,281 s each on 4 vCPUs (AMD EPYC, Intel Xeon).", "r²SCAN relaxation, 128 runs (165 atoms): 113 to 1,138 s each on 16 vCPUs (AMD EPYC, Intel Xeon).", "HSE06 single point, 4 runs (165 atoms): 720 to 931 s each on 16 vCPUs (Intel Xeon)."]}